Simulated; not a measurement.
{"formula": "CsSbSe2", "space_group": "P2_1/c", "property": "relaxed structure and ground state", "method": {"name": "HSEsol", "program": "dft", "in_general": "The crystal is relaxed with density functional theory in a plane-wave PAW code, using HSEsol, a hybrid of PBEsol with a quarter of exact exchange at short range, with spin. DFT starts from a learned potential's guess (PET-MAD or PET-OMat) where that lies near the starting structure, and from the starting structure too where the guess goes far. A few collinear magnetic orders are tried wherever a moment survives, and the relaxation keeps the starting symmetry unless such an order lowers it. All this is at 0 K, for perfectly ordered crystals, without zero-point energy, spin–orbit coupling, a Hubbard U or long-range dispersion forces. Here r²SCAN relaxes each crystal first and searches its magnetic orders. HSEsol then relaxes it again on a coarser k-mesh, and its energy is corrected to the usual mesh by the change that r²SCAN shows between the two. In HSE06, where we tested it, that leaves an error of about 2 meV per atom in an insulator, and up to 20 in a metal. Where both functionals give a crystal no moments and a gap of over 0.15 eV, and r²SCAN shows that the coarser mesh displaces its structure, that is corrected in the same way.", "caveats": ["HSEsol keeps HSE06's screening length, which HSE06's authors chose partly by its agreement with 13 solids' measured band gaps, and this crystal may have been among them."]}, "structure": {"cell": {"a": 7.626, "b": 10.206, "c": 7.345, "beta": 101.9}, "sites": [["Cs", "4e", 0.1556, 0.5598, 0.2836], ["Sb", "4e", 0.4135, 0.1666, 0.3612], ["Se", "4e", 0.1832, 0.2488, 0.5443], ["Se", "4e", 0.3233, 0.5696, 0.7975]], "relaxed_in": "HSEsol", "starting_structure": "a measured one from the Crystallography Open Database", "before_relaxation": {"space_group": "P2_1/c", "cell": {"a": 15.47, "b": 10.161, "c": 7.422, "beta": 102.07}, "sites": [["Cs", "4e", 0.1638, 0.061, 0.2057], ["Cs", "4e", 0.3268, 0.5705, 0.2808], ["Sb", "4e", 0.0443, 0.6689, 0.1373], ["Sb", "4e", 0.4498, 0.1643, 0.3532], ["Se", "4e", 0.0854, 0.0627, 0.7108], ["Se", "4e", 0.1523, 0.7426, 0.9416], ["Se", "4e", 0.3315, 0.2482, 0.0303], ["Se", "4e", 0.4061, 0.5771, 0.8084]]}}, "values": {"volume_Å3_per_atom": 34.96, "density_g_per_cm3": 4.9, "formation_energy_eV_per_atom": -0.783, "band_gap_eV": 1.93, "least_direct_gap_eV": 2.2, "magnetic_order": "none"}, "measured": ["Measured at an unlisted temperature: a = 15.470 Å, b = 10.161 Å, c = 7.422 Å and β = 77.93° (Doklady Akademii Nauk SSSR 252, 872, 1980; COD 1540205). The relaxed volume is 1.9% smaller. The relaxed crystal is more symmetric than the measured one: its cell's shape differs by strains of up to 1.1%, and its atoms are displaced by up to 0.17 Å. The measured crystal has twice as many atoms in its primitive cell."], "notes_on_the_results": {"notes": ["Relaxed CsSbSe₂: space group P2_1/c, 16 atoms in the primitive cell, 34.96 Å³ per atom, 4.90 g/cm³", "The crystal began in space group P2_1/c with 32 atoms in the primitive cell, and ended within 0.03 Å of this higher symmetry.", "Neighbours: Cs has 9 Se at 3.63 to 4.34 Å and 1 Sb at 3.82 Å. Sb has 4 Se at 2.52 to 3.04 Å [SbSe₄, with angles of 87 to 178°]. Se1 has 2 Sb at 2.56 and 2.75 Å (99° apart) and 4 Cs (1 at 3.63, 1 at 3.67 and 2 at 3.69 Å). Se2 has 2 Sb at 2.52 and 3.04 Å (93° apart) and 5 Cs at 3.73 to 4.34 Å.", "DFT ends in this structure both from the starting structure and from a learned potential's guess. Those two relaxations were in r²SCAN, from whose result HSEsol went on.", "Formation energy: −0.783 eV per atom, from bcc Cs (space group Im-3m), rhombohedral Sb (space group R-3m) and trigonal Se (space group P3_121).", "Magnetism: no moments.", "r²SCAN had relaxed the crystal to 36.90 Å³ per atom.", "The first relaxation, in r²SCAN, raised the starting structure's symmetry, so HSEsol began with the higher symmetry.", "Band gap (HSEsol): 1.93 eV, indirect, from a point near k = (0.01, 0, 0.35) to the zone-boundary point k = (0.5, 0, 0). The least direct gap is 2.20 eV, at the zone-boundary point k = (0.5, 0, 0). On this structure r²SCAN's gap is 1.65 eV, and its least direct gap is 1.88 eV. Here k is in the reciprocal axes of the conventional cell."]}, "run_times": {"this_calculation": ["The learned potential PET-MAD, first guess at the structure, which DFT may not use (32 atoms): 12 s on 4 vCPUs (AMD EPYC).", "r²SCAN single point, 4 runs: from 9 s (16 atoms, 72 k-points) to 19 s (32 atoms, 12 k-points, spin-polarised) on 16 vCPUs (AMD EPYC), summing to 63 s.", "r²SCAN single point (32 atoms, 4 k-points): 12 s on 4 vCPUs (AMD EPYC).", "r²SCAN relaxation, 4 runs (32 atoms): from 16 s (6 k-points, 6 steps) to 66 s (12 k-points, 11 steps) on 16 vCPUs, summing to 2.1 min.", "HSEsol relaxation (32 atoms, 4 k-points, 9 steps): 15 min on 32 vCPUs (AMD EPYC).", "r²SCAN single point with band energies, 2 runs (16 atoms, 20 k-points): 8 s (bands at 28 k-points) and 45 s (bands at 70 k-points) on 16 vCPUs.", "HSEsol single point with band energies (16 atoms, 20 k-points, bands at 2 k-points): 2.1 min on 32 vCPUs (AMD EPYC).", "Together these used 10 vCPU-hours."]}}